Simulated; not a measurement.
{"formula": "TlSn2(PO4)3", "space_group": "R-3c", "property": "band gap under pressure", "method": {"name": "r²SCAN, from cells of slightly less and more volume with the shape and atoms relaxed, at 0 K", "program": "dft", "known_error": "In our tests of r²SCAN on nine mostly stiff crystals without moments, the gap's dE/d ln V was on average 1.0 eV from the measured one and its dE/dP 7 meV per GPa, though a soft crystal's error per GPa can be many times that."}, "notes": ["The slopes leave out spin–orbit coupling, which can change them.", "The remaining notes are on the crystal's structure and ground state.", "The gap in r²SCAN is typically 20 to 30% too narrow, by our tests."], "caution": "The crystal's structure or ground state is in some doubt; see the notes after the results.", "structure": {"cell": {"a": 8.493, "c": 24.133}, "sites": [["Tl", "6b", 0, 0, 0], ["Sn", "12c", 0, 0, 0.1532], ["P", "18e", 0.2863, 0, 0.25], ["O", "36f", 0.0257, 0.1972, 0.8999], ["O", "36f", 0.0664, 0.2215, 0.2005]], "relaxed_in": "r²SCAN", "starting_structure": "a calculated one from the Materials Cloud three-dimensional crystals database, as copied in the data set Massive Atomic Diversity"}, "values": {"gap_slope_with_pressure_meV_per_GPa": 111, "gap_slope_with_log_volume_eV": -14.4, "least_direct_gap_slope_with_log_volume_eV": -14.4, "hydrostatic_bulk_modulus_GPa": 130}, "ground_state": {"method": "r²SCAN", "program": "dft", "energy_above_hull_meV_per_atom": 6, "band_gap_eV": 4.14, "band_gap_with_spin_orbit_eV": 4.14, "magnetic_order": "none"}, "notes_on_the_results": {"notes": ["With 2% less and more volume (steps of 0.02 in ln V), and the shape and atoms relaxed, the pressure changes by +2.68 and −2.52 GPa, which is a bulk modulus of 130 GPa. Each 1% of volume changes a by 0.43% and c by 0.14%.", "The r²SCAN gap changes by +288 meV when squeezed and by −288 meV when stretched, so dE/d ln V is −14.42 eV and dE/dP is 111.0 meV per GPa.", "The gap stays direct, so the least direct gap has nearly the same slope.", "The remaining notes are on the crystal's structure and ground state.", "The crystal lies 6 meV per atom above another structure of this formula, one built by analogy with a form of RbSn₂P₃O₁₂, in space group R-3."]}, "run_times": {"this_property": ["r²SCAN relaxation in a fixed cell, 7 runs (36 atoms, 108 k-points): from 13 s (1 step) to 30 s (6 steps) on 16 vCPUs (AMD EPYC), summing to 2.6 min.", "r²SCAN single point with band energies, 3 runs (36 atoms, 25 k-points, bands at 24 k-points): 11 to 13 s each on 16 vCPUs (AMD EPYC), summing to 36 s.", "Together these used 51 vCPU-minutes."]}}